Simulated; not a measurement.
{"formula": "MgGaF5", "space_group": "Immm", "property": "elastic stiffness", "method": {"name": "r²SCAN, from the stresses under strains of about 1% with the atoms relaxed, at 0 K", "program": "dft", "known_error": "In our tests of r²SCAN on semiconductors and insulators without moments, the bulk modulus was typically 6% from the measured one (167 crystals), and the shear modulus 4%, mostly too high (57)."}, "notes": ["The constants are the independent ones, in Voigt's notation, with x along a and y in the plane of a and b.", "The first three moduli are a polycrystal's, as Hill's means of Reuss's and Voigt's bounds, and they give the sound speeds and the Debye temperature. The hydrostatic bulk modulus is a single crystal's, in the limit of zero pressure. The minimum conductivity is Cahill's estimate of what vibrations alone would carry in the same solid fully disordered, at high temperature, and isn't the crystal's.", "An elastically stable crystal can still have unstable vibrations.", "The remaining notes are on the crystal's structure and ground state.", "The gap of a halide in r²SCAN is typically 25 to 35% too narrow, by our tests."], "caution": "Some of these results are doubtful; see the notes after them.", "values": {"bulk_modulus_GPa": 102, "shear_modulus_GPa": 34.9, "young_modulus_GPa": 94.1, "poisson_ratio": 0.35, "elastically_stable": true, "elastic_constants_GPa": {"C11": 244, "C12": 51.0, "C13": 26.9, "C22": 167, "C23": 23.3, "C33": 333, "C44": 5.8, "C55": 35.6, "C66": 12.1}, "density_g_per_cm3": 3.66, "hydrostatic_bulk_modulus_GPa": 99.5, "bulk_modulus_bounds_GPa": [99.5, 105], "shear_modulus_bounds_GPa": [16.3, 53.6], "universal_anisotropy_index": 11, "bulk_over_shear_modulus": 2.93, "young_moduli_along_x_y_z_GPa": [227, 155, 328], "linear_compressibilities_along_x_y_z_per_TPa": [2.83, 4.78, 2.44], "longitudinal_sound_speed_km_per_s": 6.38, "transverse_sound_speed_km_per_s": 3.09, "mean_sound_speed_km_per_s": 3.47, "debye_temperature_K": 449, "minimum_lattice_thermal_conductivity_W_per_m_K": 1.3}, "structure": {"cell": {"a": 3.668, "b": 6.238, "c": 7.507}, "sites": [["Mg", "2a", 0, 0, 0], ["Ga", "2c", 0.5, 0.5, 0], ["F", "2d", 0.5, 0, 0.5], ["F", "4h", 0, 0.3044, 0.5], ["F", "4i", 0, 0, 0.251]], "relaxed_in": "r²SCAN", "starting_structure": "a calculated one from the Alexandria database"}, "ground_state": {"method": "r²SCAN", "program": "dft", "energy_above_hull_meV_per_atom": 73, "magnetic_order": "none"}, "notes_on_the_results": {"notes": ["The crystal is so anisotropic that its polycrystal's shear modulus, and what follows from that, is only a rough guide.", "The remaining notes are on the crystal's structure and ground state.", "Another structure of this formula, one built by analogy with a form of BaGaF₅, in space group P2_12_12_1, lies 36 meV per atom below the crystal."]}, "run_times": {"this_property": ["r²SCAN relaxation in a fixed cell for the elastic constants, 6 runs (7 atoms, 256 k-points): from 8 s (4 steps) to 14 s (5 steps) on 16 vCPUs (Intel Xeon), summing to 59 s.", "r²SCAN relaxation in a fixed cell for the elastic constants (7 atoms, 256 k-points, 1 step): 7 s on 4 vCPUs (Intel Xeon).", "Together these used 16 vCPU-minutes."]}}